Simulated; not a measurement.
{"formula": "CrSnO2", "space_group": "R-3m", "property": "Mössbauer parameters", "of": {"nucleus": "119Sn"}, "method": {"name": "r²SCAN", "program": "dft", "known_error": "In our tests its isomer shifts missed 27 measured ones by 0.12 mm/s on average, and its splittings were typically a quarter off, and too large for tin(II)."}, "notes": ["The parameters are for atoms at rest. Velocities are for the γ ray of 23.87 keV. They are calculated without the U, on the structure and in the magnetic order that r²SCAN+U gave. The splitting has the sign of eQVzz, for the excited level's tabulated quadrupole moment Q of −132 mb (Stone, IAEA, INDC(NDS)-0833, 2021).", "The hyperfine field rests on the calculated magnetic order, leaves out its orbital and dipolar parts, and isn't given as a value. At Sb in Pd₂MnSb it was 15% too large (Phys. Rev. C 13, OSTI 7362589).", "The isomer shift is against CaSnO₃ or SnO₂, from the density at the nucleus by a straight line that is fitted to the measured shifts of 27 sites. How well it ranks similar crystals hasn't been tested.", "Spin–orbit coupling is left out, which can move the gradients at and beside Sn. In our tests it moved some heavy elements' by next to nothing, and Bi's in Bi₂Se₃ by over half.", "The gradients are those of the magnetic state, whose order, uneven filling of the orbitals or slight distortion can give a site a gradient or an asymmetry that the structure's symmetry forbids.", "The remaining notes are on the crystal's structure and ground state.", "r²SCAN+U can choose the wrong magnetic order, or give one to a crystal that really has none."], "caution": "The crystal's structure or ground state is in some doubt; see the notes after the results.", "structure": {"cell": {"a": 3.062, "c": 19.649}, "sites": [["Cr", "3a", 0, 0, 0], ["Sn", "3b", 0, 0, 0.5], ["O", "6c", 0, 0, 0.3833]], "relaxed_in": "r²SCAN+U (U = 1 eV on Cr)", "starting_structure": "a calculated one from the Alexandria database"}, "values": {"sites": {"Sn": {"isomer_shift_mm_per_s": 2.7, "quadrupole_splitting_mm_per_s": -1.53, "Vzz_1e21_V_per_m2": 18.5, "asymmetry": 0, "Vzz_axis": "along c (towards a neighbouring O)", "contact_hyperfine_field_T": null}}}, "ground_state": {"method": "r²SCAN+U", "program": "dft", "energy_above_hull_meV_per_atom": 95, "magnetic_order": "ferromagnetic", "kind_of_order_is_decided_in_this_method": false}, "notes_on_the_results": {"notes": ["At Sn the calculation gives a contact hyperfine field of −14.5 T, counted as positive along the crystal's net spin moment.", "By Löwdin's projections, Sn's valence shell holds 1.49 s and 2.01 p electrons, of which the p orbital along the axis of Vzz holds 0.45 electrons, and the two across it 0.78 each on average. These counts move charge from anions to cations, so they compare only between sites with like neighbours, and to about 0.03 electron. In our tests such counts followed large changes of a gradient, but not always those of about 10%. In a few test crystals an s electron was worth about +3.6 mm/s of shift, and a p electron −0.4.", "The remaining notes are on the crystal's structure and ground state.", "The magnetic order is undecided, since the lowest states are too close to rank with confidence.", "The electrons with a U may settle in several states, and this is the lowest that a search found in this cell.", "The crystal comes out as a metal with its U, which suits insulators: a U favours moments, and an order of charges or orbitals that would open a gap can be missed."]}, "run_times": {"this_property": ["r²SCAN single point (4 atoms, 200 k-points, spin-polarised): 8 s on 4 vCPUs (Intel Xeon).", "r²SCAN single point, 2 runs (4 atoms, 4,624 k-points, spin-polarised): 11 to 37 s each on 16 vCPUs.", "r²SCAN single point with electric field gradients, 2 runs (4 atoms, spin-polarised): 20 s (10,584 k-points) and 31 s (21,600 k-points) on 16 vCPUs (AMD EPYC).", "Together these used 27 vCPU-minutes."]}}